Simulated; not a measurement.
{"formula": "HfS3", "space_group": "P2_1/m", "property": "doping limits", "method": {"name": "r²SCAN+rVV10 supercells of the charged native defects, at one k-point, corrected for their size, and set against HSE06's band edges", "program": "VASP 6.6.1, with our DFT code for the band edges and the permittivity, and pydefect 0.10.1 for the correction", "known_error": "Where two crystals' limits differed by 0.75 eV or more, the one with the lower value had reached the higher measured carrier density in 26 of 26 p-type pairs, mostly against three oxides, and 36 of 47 n-type ones, and in wide gaps the limits can be too hopeful by 0.7 eV or more."}, "notes": ["A limit is the Fermi level at which the first of these native defects costs nothing, and says nothing of whether a dopant dissolves or is shallow.", "The remaining notes are on the crystal's structure and ground state.", "The gap in r²SCAN+rVV10 is typically 20 to 30% too narrow, by our tests."], "values": {"host_band_gap_eV": 1.97, "p_type_limit_above_valence_band_eV": -0.38, "n_type_limit_below_conduction_band_eV": -0.57, "growth_for_these_limits": "the best for each doping"}, "structure": {"cell": {"a": 5.104, "b": 3.596, "c": 8.987, "beta": 97.43}, "sites": [["Hf", "2e", 0.2149, 0.25, 0.3453], ["S", "2e", 0.0302, 0.25, 0.8277], ["S", "2e", 0.6233, 0.25, 0.8301], ["S", "2e", 0.7377, 0.25, 0.4466]], "relaxed_in": "r²SCAN+rVV10", "starting_structure": "a calculated one from the Materials Project"}, "ground_state": {"method": "r²SCAN+rVV10", "program": "our DFT code", "energy_above_hull_meV_per_atom": 0, "magnetic_order": "none"}, "notes_on_the_results": {"notes": ["The limits are from vacancies of Hf and S; the vacancy of a whole S₂ group; interstitial Hf and S; the antisites Hf on S and S on Hf. Net charges are in brackets, with any spin. The elements' usual charges are no guide here, so each is taken with its electrons paired at growing charges of both signs, up to one that is too great for it, and beyond 4 only as far as its ions' full charges lead. Unpaired electrons are tried where one of those states has a level for them. A listed state needn't be the defect's stable one anywhere in the gap, and at a high charge may include carriers that the host traps beside it. A defect that rebuilds its bonds in a way that wasn't calculated may cost less, which would make a limit too hopeful. No group was calculated as an interstitial. The supercell has 48 atoms, and its images lie 9.7 Å apart. There, at one k-point, VASP relaxed 122 defect structures with PBEsol, and then, with r²SCAN+rVV10, each defect's best at each charge that it held. A relaxation stops, often at its first step in the second functional, once it is predicted to gain under 4 meV more in the first or 8 meV in the second, and that gain is counted. One that runs out of steps may have up to 50 meV left. The size correction (after Kumagai and Oba) uses a static permittivity of 5.8 to 14.6 by axis.", "Aligned by the mean electrostatic potential, HSE06's valence-band top lies 0.34 eV below r²SCAN+rVV10's, and its conduction-band bottom 0.20 eV above r²SCAN+rVV10's, whose gap is 1.43 eV with the supercell's settings. These values leave out spin–orbit coupling, which hardly changes the ground state's gap. The chemical potentials are bounded by the crystal's competing phases, calculated in our DFT code with r²SCAN+rVV10 at 0 K. Any lower form of its own formula is ignored.", "p-type limit: −0.38 eV, counted from the valence-band top into the gap, and so inside the band. Only with the Fermi level there would Hf on S (4+) cost nothing. This is in the growth that favours p-type doping most, with chemical potentials, counted from the elements at 0 K, of −5.57 eV for Hf and 0.00 eV for S, in equilibrium with elemental S.", "In that growth, with the Fermi level at the valence-band top, the formation energies, in the order in which the donors would pin it, are 1.54 eV for Hf on S (4+), 1.96 eV for S on Hf (4+), 1.48 eV for S on Hf (3+, spin 1/2), 1.67 eV for Hf on S (3+, spin 1/2), 2.25 eV for interstitial Hf (4+), 1.84 eV for interstitial Hf (3+, spin 1/2), 1.38 eV for the S₂ vacancy (2+), 1.44 eV for S on Hf (2+, spin 1), 1.68 eV for the S vacancy (2+), 1.88 eV for Hf on S (2+), 1.98 eV for interstitial Hf (2+), 2.02 eV for interstitial S (2+), 6.15 eV for Hf on S (6+), 5.36 eV for Hf on S (5+, spin 1/2), 1.47 eV for interstitial S (+, spin 1/2), 1.63 eV for S on Hf (+, spin 1/2), 2.49 eV for interstitial Hf (+, spin 1/2), 2.59 eV for Hf on S (+, spin 1/2), 2.60 eV for the S vacancy (+, spin 1/2) and 2.84 eV for the S₂ vacancy (+, spin 1/2). Hf on S (4+) has 6 S at 2.38 to 2.84 Å, where S had 2 S at 2.08 to 3.02 Å, and lies 1.8 Å off the site, and one S atom has moved 1.0 Å towards the defect's site.", "n-type limit: −0.57 eV, counted from the conduction-band bottom into the gap, and so inside the band. Only with the Fermi level there would S on Hf (6−) cost nothing. This is in the growth that favours n-type doping most, with chemical potentials, counted from the elements at 0 K, of −5.11 eV for Hf and −0.15 eV for S, in equilibrium with solid HfS₂ from the Materials Project.", "In that growth, with the Fermi level at the conduction-band bottom, the formation energies, in the order in which the acceptors would pin it, are 3.42 eV for S on Hf (6−), 2.89 eV for S on Hf (5−, spin 1/2), 1.92 eV for the Hf vacancy (3−, spin 1/2), 2.74 eV for Hf on S (4−), 3.01 eV for the Hf vacancy (4−), 3.22 eV for S on Hf (4−), 2.56 eV for S on Hf (3−, spin 1/2), 1.73 eV for the Hf vacancy (2−), 2.63 eV for interstitial Hf (3−, spin 1/2), 3.72 eV for interstitial Hf (4−), 1.87 eV for interstitial Hf (2−), 3.12 eV for Hf on S (3−, spin 1/2), 2.13 eV for S on Hf (2−), 2.16 eV for interstitial S (2−), 4.64 eV for interstitial S (4−), 2.59 eV for Hf on S (2−), 4.15 eV for interstitial S (3−, spin 1/2), 1.98 eV for interstitial S (−, spin 1/2), 2.30 eV for interstitial Hf (−, spin 1/2), 2.38 eV for the Hf vacancy (−, spin 1/2), 2.55 eV for S on Hf (−, spin 1/2) and 3.02 eV for Hf on S (−, spin 1/2). S on Hf (6−) has 5 S at 2.20 to 2.85 Å, where Hf had 8 S at 2.58 to 2.71 Å, and lies 0.3 Å off the site.", "The Hf vacancy (2+), the Hf vacancy (+), the S vacancy (4+), the S vacancy (3+), the S₂ vacancy (4+), the S₂ vacancy (3+), interstitial S (4+) and interstitial S (3+) are left out, since each doesn't hold that charge here, and takes electrons from the valence band or from distant atoms. The S vacancy (2−), the S vacancy (−), the S₂ vacancy (2−), the S₂ vacancy (−) and Hf on S (5−) are left out, since each doesn't hold that charge here, and gives electrons to the conduction band or to distant atoms. A hole or an electron in a wide orbital that is made of a band's own states is taken to move with that band's edge from r²SCAN to HSE06. The formation energies above include that change, which is 0.20 eV for the S₂ vacancy (+, spin 1/2), 0.68 eV for interstitial S (2+), 0.34 eV for interstitial S (+, spin 1/2), 0.40 eV for interstitial Hf (4−), 0.20 eV for interstitial Hf (3−, spin 1/2) and 0.20 eV for Hf on S (3−, spin 1/2)."]}, "run_times": {"this_property": ["Our DFT code, r²SCAN single point, 2 runs (8 atoms): 3 s (60 k-points) and 7 s (252 k-points) on 4 vCPUs (AMD EPYC).", "Our DFT code, r²SCAN single point with band energies, 4 runs (8 atoms): from 4 s (60 k-points, bands at 11 k-points) to 10 s (120 k-points, bands at 4 k-points) on 4 vCPUs, summing to 27 s.", "Our DFT code, HSE06 single point with band energies (8 atoms, 96 k-points, bands at 4 k-points): 96 s on 16 vCPUs (Intel Xeon).", "Our DFT code, r²SCAN DFPT Γ-point phonons, permittivity and Born charges with their ground state (8 atoms, 96 k-points, 640-point k-mesh for the field's response in a reduced basis): 3.9 min on 16 vCPUs (AMD EPYC).", "pydefect, finite-size charge corrections, 165 runs: 2 to 4 s each on 4 vCPUs (Intel Xeon), summing to 5.7 min.", "Its runs, timed or not, include those on the perfect crystal, and any on an element, but not those behind its hull of competing phases."]}}